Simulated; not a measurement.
{"formula": "CsRb2BiI6", "space_group": "R3", "property": "Bader charges", "method": {"name": "r²SCAN+rVV10, with Bader's analysis of the density", "program": "our DFT code", "known_error": "In our tests on over 100 crystals, our DFT code's and VASP's mean charges of an element differed by 0.01 e in the median, and by about 0.3 e at most, in perchlorates, where our DFT code's match a calculation with all the electrons."}, "notes": ["A Bader charge is not an oxidation state: in a salt it's usually smaller, and in an alloy it also counts how the atoms share the space.", "Our own script averages the atoms' charges, and gives any maximum of the density on a bond between two like atoms of a non-metal or metalloid to those atoms.", "The values leave out spin–orbit coupling.", "The remaining notes are on the crystal's structure and ground state.", "Without spin–orbit coupling, the gap in r²SCAN+rVV10 of a compound of Pb, Bi or Po can be far wider than the real one, as it is in PbTe and Bi₂Te₃.", "With spin–orbit coupling a gap in r²SCAN+rVV10 is usually too narrow, so it needn't be nearer the real one than the gap without."], "values": {"mean_charges_e": {"Cs": 0.82, "Rb": 0.84, "Bi": 1.24, "I": -0.62}, "mean_basin_volumes_Å3": {"Cs": 40.3, "Rb": 30.6, "Bi": 24.6, "I": 57.7}}, "structure": {"cell": {"a": 9.069, "c": 21.968}, "sites": [["Cs", "3a", 0, 0, 0], ["Rb", "3a", 0, 0, 0.2072], ["Rb", "3a", 0, 0, 0.7308], ["Bi", "3a", 0, 0, 0.5169], ["I", "9b", -0.0053, 0.729, 0.6026], ["I", "9b", 0.0687, 0.363, 0.1056]], "relaxed_in": "r²SCAN+rVV10", "starting_structure": "a calculated one from the Alexandria database"}, "ground_state": {"method": "r²SCAN+rVV10", "program": "our DFT code", "energy_above_hull_meV_per_atom": 65, "magnetic_order": "none"}, "notes_on_the_results": {"notes": ["The basins leave out 9% of the cell, where the density is under 0.001 electrons per bohr³."]}, "run_times": {"this_property": ["Our DFT code, r²SCAN+rVV10 single point with Bader charges (10 atoms, 4×4×4 k-mesh): 69 s on 4 vCPUs (Intel Xeon)."]}}